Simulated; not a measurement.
{"formula": "TaN", "space_group": "P-62m", "property": "electron–phonon coupling and superconductivity", "method": {"name": "Harmonic phonons and their coupling to the electrons by linear response in r²SCAN, without spin–orbit coupling, and then the isotropic Eliashberg equations, with an assumed μ* of 0.13, the conventional value (arXiv:cond-mat/9604124), which we take at the phonons' root mean square energy", "program": "dft", "known_error": "In our tests on 39 superconductors it gave 0.3 to 5.5 times the measured transition temperature, and typically 1.3 times, on 20 its λ was typically 1.5 times the value inferred from experiment, and a few metals that hardly superconduct, or don't, got transitions of up to 12 K."}, "notes": ["The mesh of phonons stands for a supercell 12 Å wide. The electrons' smearing of 0.4 eV, with which the phonons were calculated, can hide a weak charge-density wave.", "Spin–orbit coupling is left out, which may matter with Ta.", "A transition temperature of zero means that none was found down to 0.1 K."], "values": {"electron_phonon_coupling_lambda": 0.12, "lambda_by_the_element_that_moves": {"Ta": 0.09, "N": 0.03}, "three_lowest_branches_share_of_lambda_percent": 27, "most_strongly_coupled_share_of_the_zone_that_gives_half_of_lambda_percent": 26, "superconducting_temperature_K": 0.0, "superconducting_temperature_at_other_mu_star_K": {"0.10": 0, "0.16": 0}, "superconducting_temperature_anisotropic_K": 0.0, "sommerfeld_coefficient_with_phonon_enhancement_mJ_per_K2_per_mol_of_formula_units": 0.43, "states_of_both_spins_at_fermi_level_per_eV_per_atom": 0.08, "plasma_energy_eV": 3.2, "root_mean_square_fermi_speed_1e6_m_per_s": 0.75, "coupling_weighted_logarithmic_mean_phonon_energy_meV": 29, "coupling_weighted_root_mean_square_phonon_energy_meV": 43, "lambda_times_mean_square_phonon_energy_meV2": 220, "phonon_energy_below_which_half_of_lambda_lies_meV": 24, "highest_phonon_energy_meV": 88}, "measured": ["Measured: superconducting temperature 1.8 K (ε, hexagonal)."], "structure": {"cell": {"a": 5.2, "c": 2.91}, "sites": [["Ta", "1a", 0, 0, 0], ["Ta", "2d", "1/3", "2/3", 0.5], ["N", "3f", 0.3925, 0, 0]], "relaxed_in": "r²SCAN", "starting_structure": "a measured one from the Crystallography Open Database"}, "ground_state": {"method": "r²SCAN", "program": "dft", "energy_above_hull_meV_per_atom": 0, "magnetic_order": "none"}, "notes_on_the_results": {"notes": ["With an eighth of the points on the mesh for the Fermi surface, λ comes out 1% lower. The full mesh's density of states is within 3% of the converged one. The phonons' own mesh wasn't refined. The phonons were calculated directly at only some of the wavevectors that would double the primitive cell, so an instability there could be missed. They are only interpolated at q = (0.5, 0, 0) and q = (0.5, 0, 0.5) in the reciprocal axes of the cell that is given."]}, "run_times": {"this_property": ["r²SCAN single point, 2 runs (6 atoms): 2 s (200 k-points) and 7 s (1,700 k-points) on 4 vCPUs (AMD EPYC).", "r²SCAN relaxation (6 atoms, 637 k-points, 4 steps): 14 s on 4 vCPUs (AMD EPYC).", "r²SCAN DFPT electron–phonon coupling with its ground state, Boltzmann resistivity and Eliashberg equations (6 atoms, 972 k-points, 36-point q-mesh, 18,432-point fine k- and q-mesh): 50 min on 60 vCPUs (Intel Xeon).", "Together these used 51 vCPU-hours."]}}